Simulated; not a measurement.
{"formula": "V0.25Al0.75B2", "space_group": "P6/mmm", "property": "random alloy", "of": {"alloy": "V1-xAlxB2", "x": 0.75}, "method": {"name": "r²SCAN on a special quasirandom cell of 60 atoms, at 0 K and without the entropy of mixing", "program": "The DFT code, and icet 4.0 for the arrangement", "known_error": "We have no test on such alloys, and in our tests on eight alloys of two metals, the mixing energy missed the measured or fitted one by 17 meV per atom on average, and by 48 in Cu–Au."}, "notes": ["Neither end member was found to have moments, and the cell was calculated without spin.", "The distances are means over each shared site's 12 nearest atoms.", "The formation energy is relative to fcc Al, bcc V and α-rhombohedral B.", "Our list of phases has no other structure of this formula, so none was compared."], "structure": {"cell": {"a": 2.971, "c": 3.225}, "sites": [[{"V": 0.25, "Al": 0.75}, "1a", 0, 0, 0], ["B", "2d", "1/3", "2/3", 0.5]], "relaxed_in": "r²SCAN", "starting_structure": "one between the relaxed VB2 and AlB2, both begun in the structure of VB2, which is a measured one from the Crystallography Open Database"}, "values": {"mixing_energy_meV_per_atom": 17.9, "interaction_parameter_eV_per_shared_site": 0.287, "formation_energy_eV_per_atom": -0.209, "density_g_per_cm3": 3.68, "volume_Å3_per_atom": 8.22, "volume_above_vegards_law_percent": -0.7, "mean_nearest_neighbour_distances_Å": {"V–B": 2.36, "Al–B": 2.35}}, "ground_state": {"method": "r²SCAN", "program": "dft", "energy_above_hull_meV_per_atom": 32}, "notes_on_the_results": {"notes": ["Among measured and predicted phases the hull is of Al23B50 (P-1), VB2 (P6/mmm) and Al, and lies 14 meV per atom below the end members in this structure, from which the mixing energy is taken.", "The mixing energy takes the end members on the cell's own k-points, and would be 17.6 meV per atom with them on their usual meshes. In our tests on small cells of metals, the k-points left errors of up to 4 meV per atom in the mixing energy.", "The structure is the supercell's average, in VB2's symmetry, and the atoms lie up to 0.10 Å from its sites. A learned potential took the relaxation's first steps, and DFT finished it."]}, "run_times": {"this_property": ["r²SCAN single point, 14 runs: from 3 s (3 atoms, 8×8×8 k-mesh, spin-polarised) to 11 s (3 atoms, 4,320 k-points) on 4 vCPUs, summing to 70 s.", "r²SCAN single point (60 atoms, 6×6×6 k-mesh): 99 s on 16 vCPUs (AMD EPYC).", "r²SCAN relaxation, 6 runs (3 atoms): from 5 s (648 k-points, 4 steps) to 14 s (9,680 k-points, 7 steps) on 4 vCPUs, summing to 50 s.", "r²SCAN relaxation (60 atoms, 96 k-points, 6 steps): 74 s on 16 vCPUs (AMD EPYC).", "r²SCAN single point with band energies, 2 runs (3 atoms): 5 s (13×13×13 k-mesh, bands at 632 k-points) and 5 s (2,028 k-points, bands at 580 k-points) on 4 vCPUs (AMD EPYC).", "The learned potential PET-MAD, first guess at the structure, which DFT may not use (3 atoms): 10 s on 4 vCPUs (AMD EPYC).", "The learned potential PET-MAD, relaxations of the shaken end members, with the choice of their supercell (60 atoms): 52 s on 4 vCPUs (AMD EPYC).", "icet and the learned potential PET-MAD, search for a special quasirandom structure, and its relaxation to start DFT from (60 atoms): 31 s on 4 vCPUs (AMD EPYC).", "Together these used 61 vCPU-minutes.", "Its runs, timed or not, include those on its pure end members."]}}